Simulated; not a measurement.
{"formula": "BeB2H6", "space_group": "Ibam", "property": "Bader charges", "method": {"name": "r²SCAN+rVV10, with Bader's analysis of the density", "program": "our DFT code", "known_error": "In our tests on over 100 crystals, our DFT code's and VASP's mean charges of an element differed by 0.01 e in the median, and by about 0.3 e at most, in perchlorates, where our DFT code's match a calculation with all the electrons."}, "notes": ["Sites are numbered by element in the order of the structure's list, and are given only where an element's atoms differ by 0.05 e or more.", "A Bader charge is not an oxidation state: in a salt it's usually smaller, and in an alloy it also counts how the atoms share the space.", "Our own script averages the atoms' charges, and gives any maximum of the density on a bond between two like atoms of a non-metal or metalloid to those atoms.", "The remaining notes are on the crystal's structure and ground state.", "The gap in r²SCAN+rVV10 is typically 20 to 30% too narrow, by our tests."], "caution": "The crystal's structure or ground state is in some doubt; see the notes after the results.", "values": {"mean_charges_e": {"Be": 1.7, "B": 1.03, "H": -0.63}, "charges_of_unlike_sites_e": {"H1": -0.58, "H2": -0.65}, "mean_basin_volumes_Å3": {"Be": 1.7, "B": 5.6, "H": 10.2}}, "structure": {"cell": {"a": 4.299, "b": 10.47, "c": 6.68}, "sites": [["Be", "4a", 0, 0, 0.25], ["B", "8j", 0.0873, 0.0792, 0], ["H", "8j", 0.096, 0.834, 0], ["H", "16k", 0.2308, 0.4099, 0.3586]], "relaxed_in": "r²SCAN+rVV10", "starting_structure": "a calculated one from the Alexandria database"}, "ground_state": {"method": "r²SCAN+rVV10", "program": "our DFT code", "energy_above_hull_meV_per_atom": 41, "magnetic_order": "none"}, "notes_on_the_results": {"notes": ["The remaining notes are on the crystal's structure and ground state.", "The crystal's relaxation moved far from the starting structure.", "The crystal's relaxation began in space group C2/c with 18 atoms in the primitive cell, and ended within 0.03 Å of the higher symmetry of space group Ibam."]}, "run_times": {"this_property": ["Our DFT code, r²SCAN+rVV10 single point with Bader charges (18 atoms, 288 k-points): 13 s on 16 vCPUs (AMD EPYC)."]}}